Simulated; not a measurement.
{"formula": "In2AsP", "space_group": "R3m", "property": "point defect", "of": {"defect": "Tm on In's site", "site": ["In", "3a", 0, 0, 0.4955]}, "method": {"name": "r²SCAN+rVV10 supercell at one k-point, searched from several starting structures in PBEsol, corrected for its size, and set against HSE06's band edges, with the 4f electrons of Tm held in the core, as many as Tm³⁺ has", "program": "VASP 6.6.1, with our DFT code for the band edges and the permittivity, and pydefect 0.10.1 for the correction", "known_error": "This sort of defect wasn't checked systematically, but donors' levels deeper than 0.1 eV were 0.4 eV from measured ones on average, and anion vacancies' 0.6 eV; any level at which the 4f shell of Tm gains or loses an electron is missing, and so is any charge that needs one; formation energies were 0.5 eV off for Schottky and Frenkel pairs, nearly all in halides, and a like calculation of neutral oxygen vacancies was 0.8 eV off."}, "notes": ["The 4f electrons of Tm are held in the core, so any band edge, level or trapping that they would bring is left out.", "An electron that might trap itself beside it wasn't sought. Only the nearest neighbours are listed, so longer bonds may be left out."], "caution": "Some of these results are doubtful; see the notes after them.", "structure": {"cell": {"a": 4.23, "c": 20.728}, "sites": [["In", "3a", 0, 0, 0], ["In", "3a", 0, 0, 0.4955], ["As", "3a", 0, 0, 0.6224], ["P", "3a", 0, 0, 0.1231]], "relaxed_in": "r²SCAN+rVV10", "starting_structure": "a calculated one from the Alexandria database"}, "values": {"host_band_gap_eV": 0.83, "stable_charges": [0], "transition_levels": [], "formation_energy_with_fermi_level_at_valence_band_top_eV": {"0": 1.65}, "formation_energy_with_fermi_level_in_mid_gap_eV": 1.65, "growth_for_these_energies": {"favours_the_defect": "most", "chemical_potentials_from_elements_at_0_K_eV": {"Tm": -3.06, "In": 0.0}, "in_equilibrium_with": ["the phases into which the crystal would decompose, in its place", "solid InAs from the Materials Project", "solid TmP from the Materials Project"]}}, "ground_state": {"method": "r²SCAN+rVV10", "program": "our DFT code", "energy_above_hull_meV_per_atom": 6, "magnetic_order": "none"}, "notes_on_the_results": {"notes": ["Charges from +2 to −2 were calculated, in a supercell of 48 atoms whose images lie 11.2 Å apart. There, at one mean-value k-point, away from Γ, VASP relaxed 15 defect structures with PBEsol, and then, with r²SCAN+rVV10, the best at each charge that the defect held. A relaxation stops, often at its first step in the second functional, once it is predicted to gain under 4 meV more in the first or 8 meV in the second, and that gain is counted. One that runs out of steps may have up to 50 meV left. The size correction (after Kumagai and Oba) uses a static permittivity of 13.9 to 14.0 by axis. Across a direct gap of only 0.54 eV that permittivity may be too large, and so the correction too small. Of two sites it is on the one that is lowest at a charge of 0, by 0.26 eV in PBEsol. Its other charges were started only there, and on another site its levels may differ.", "Aligned by the mean electrostatic potential, HSE06's valence-band top lies 0.18 eV below r²SCAN+rVV10's, and its conduction-band bottom 0.14 eV above r²SCAN+rVV10's, whose gap is 0.51 eV with the supercell's settings. Unless it is said below, a deep level stays put while those edges move, so its depth changes by that edge's shift.", "The defect is neutral at every Fermi level, with no level in the gap.", "At a charge of 0, it has 3 P at 2.67 Å and 1 As at 2.72 Å, where In had 3 P at 2.57 Å and 1 As at 2.63 Å.", "These energies put the crystal 6 meV per atom above its competing phases of other formulas, which is within the functional's error, so it is taken as level with them, which narrows the chemical potentials' range or fixes them.", "With the Fermi level at the valence-band top, the formation energy is 3.68 eV at a charge of +2 and 4.06 eV at +1. By these runs those charges are never stable, and in a larger cell the defect may not keep them.", "Another form of this crystal is 4 meV per atom lower, so this one may be unstable to a distortion that this supercell can't hold.", "The remaining notes are on the crystal's structure and ground state.", "At its size, the gap in r²SCAN+rVV10 is typically 20 to 40% too narrow, by our tests, and can be under half the real one."]}, "run_times": {"this_property": ["Our DFT code, r²SCAN single point, 2 runs (4 atoms): 6 s (108 k-points) and 7 s (392 k-points) on 4 vCPUs (AMD EPYC).", "Our DFT code, r²SCAN single point with band energies, 5 runs (4 atoms): from 6 s (242 k-points, bands at 19 k-points) to 13 s (242 k-points, bands at 150 k-points) on 4 vCPUs (AMD EPYC), summing to 38 s.", "Our DFT code, HSE06 single point with band energies (4 atoms, 196 k-points, bands at 2 k-points): 26 s on 16 vCPUs (AMD EPYC).", "Our DFT code, r²SCAN DFPT Γ-point phonons, permittivity and Born charges with their ground state (4 atoms, 392 k-points, further k-points of its own for the field's response): 47 s on 16 vCPUs (AMD EPYC).", "pydefect, finite-size charge corrections, 14 runs: 2 to 3 s each on 4 vCPUs (AMD EPYC), summing to 36 s.", "Its runs, timed or not, include those on the perfect crystal, and any on an element, but not those behind its hull of competing phases."]}}